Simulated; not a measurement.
{"formula": "MgSbH", "space_group": "P2/m", "property": "band gap", "method": {"name": "HSE06, without phonons or spin–orbit coupling, but for the values that name the coupling", "program": "dft", "known_error": "In our tests HSE06 closed several narrow gaps, of up to 0.3 eV, and an optical one of 0.75 eV. A zero can also be false where the real crystal has a lower symmetry."}, "structure": {"cell": {"a": 6.318, "b": 3.13, "c": 6.215, "beta": 118.93}, "sites": [["Mg", "1a", 0, 0, 0], ["Mg", "1f", 0, 0.5, 0.5], ["Sb", "2m", 0.4642, 0, 0.7285], ["H", "2n", 0.0006, 0.5, 0.8056]], "relaxed_in": "r²SCAN", "starting_structure": "a calculated one from the Alexandria database"}, "values": {"band_gap_eV": 0.0, "band_gap_with_spin_orbit_eV": 0.0}, "ground_state": {"method": "r²SCAN", "program": "dft", "energy_above_hull_meV_per_atom": 76, "band_gap_eV": 0.0, "band_gap_with_spin_orbit_eV": 0.0, "magnetic_order": "none"}, "notes_on_the_results": {"notes": ["When HSE06 is made self-consistent with spin–orbit coupling, there is still no gap.", "The remaining notes are on the crystal's structure and ground state.", "The crystal's structure is within 0.1 Å of space group Cmmm."]}, "run_times": {"this_property": ["HSE06 single point with band energies (6 atoms, 150 k-points, bands at 5 k-points): 17 s on 16 vCPUs (Intel Xeon).", "r²SCAN+SOC single point with band energies (6 atoms, 252 k-points, with a search for the band edges over many further k-points): 10 s on 16 vCPUs (Intel Xeon).", "HSE06+SOC single point with band energies (6 atoms, 150 k-points, bands at 2 k-points): 2.0 min on 16 vCPUs (Intel Xeon).", "Together these used 39 vCPU-minutes."]}}